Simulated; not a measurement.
{"formula": "Al2Te5", "space_group": "C2/m", "property": "dielectric response", "method": {"name": "r²SCAN perturbation theory for the field, and r²SCAN+rVV10 finite displacements for the vibrations, at 0 K", "program": "dft", "known_error": "In our tests against measurements, in r²SCAN, electronic permittivities of main-group and closed-shell compounds were typically 4% too high (65 crystals), and static ones from 20 to 40 were 16% off (20, mostly measured at room temperature)."}, "notes": ["In our tests on crystals that have gaps under 1.5 eV and no Pb or Bi, the electronic permittivity was up to 40% off.", "The indices and the reflectance, at normal incidence, hold well below the gap and above the vibrations, and the polarisability is by Clausius and Mossotti's relation. A single permittivity is a mean over directions, and the single index and the reflectance follow from the mean electronic permittivity. The principal indices are listed lowest first, and the birefringence is their spread.", "Tensors have x along a and y in the plane of a and b, and a Born tensor is that of the atom at its site's listed position, with a row for each direction of the field. An element's sites are numbered in the structure's order.", "The listed frequencies are harmonic, at Γ and transverse, with each degenerate set given once. Stability away from Γ wasn't calculated.", "The values leave out spin–orbit coupling.", "The remaining notes are on the crystal's structure and ground state.", "Without spin–orbit coupling, a narrow gap in r²SCAN+rVV10 of a compound of Sb, Te, Hg or Tl can be too wide as well as too narrow."], "values": {"static_permittivity": 24.1, "electronic_permittivity": 10.0, "ionic_permittivity": 14.1, "refractive_index": 3.17, "principal_refractive_indices": [2.578, 3.006, 3.791], "birefringence": 1.213, "reflectance_below_the_gap": 0.27, "electronic_polarisability_Å3_per_formula_unit": 40.7, "static_permittivity_tensor": [[8.42, 0, -1.38], [0, 52.8, 0], [-1.38, 0, 11.1]], "electronic_permittivity_tensor": [[7.6, 0, -1.17], [0, 14.4, 0], [-1.17, 0, 8.08]], "born_charges_e": [{"site": "Al", "mean": 2.2, "tensor": [[1.1, 0, -0.1], [0, 2.65, 0], [1.02, 0, 2.84]]}, {"site": "Te1", "mean": 2.96, "tensor": [[1.59, 0, -1.4], [0, 7.65, 0], [-2.29, 0, -0.37]]}, {"site": "Te2", "mean": -1.48, "tensor": [[-1.03, 0, 0.1], [0, -2.33, 0], [-0.34, 0, -1.08]]}, {"site": "Te3", "mean": -2.2, "tensor": [[-0.87, 0, 0.7], [0, -4.15, 0], [0.47, 0, -1.58]]}], "infrared_active_frequencies_cm-1": [47, 47, 70, 90, 123, 145, 241, 314, 340], "permittivity_that_each_adds": [2.07, 0.0, 10.0, 0.17, 0.14, 0.47, 0.74, 0.08, 0.4], "other_optical_frequencies_cm-1": [53, 74, 89, 103, 115, 142, 243, 248, 380], "highest_polar_longitudinal_frequency_cm-1": 366}, "structure": {"cell": {"a": 13.706, "b": 4.168, "c": 9.944, "beta": 126.8}, "sites": [["Al", "4i", 0.3726, 0, 0.5972], ["Te", "2a", 0, 0, 0], ["Te", "4i", 0.182, 0, 0.607], ["Te", "4i", 0.4116, 0, 0.1242]], "relaxed_in": "r²SCAN+rVV10", "starting_structure": "a calculated one from the Materials Project"}, "ground_state": {"method": "r²SCAN+rVV10", "program": "dft", "energy_above_hull_meV_per_atom": 0, "magnetic_order": "none"}, "notes_on_the_results": {"notes": ["Light that passes straight through the layers has indices of 2.763 and 3.791, which differ by 1.028.", "Of the 14.1 that the ions add to the mean permittivity, 10.0 comes from the vibration at 70 cm⁻¹ (kinetic energy 99% Te) and 2.07 from that at 47 cm⁻¹ (92% Te). The polar vibrations' mean frequency, weighted by what each adds and taken over inverse squares, is 68 cm⁻¹.", "The lowest optical vibration's kinetic energy is 92% Te, and the highest one's 91% Al.", "The structure's symmetry forbids piezoelectricity."]}, "run_times": {"this_property": ["r²SCAN+rVV10 finite-difference Γ-point phonons with their ground state (7 atoms, 81 k-points): 3.4 min on 16 vCPUs (Intel Xeon).", "r²SCAN DFPT permittivity and Born charges with their ground state (7 atoms, 81 k-points, 160-point k-mesh for the field's response in a reduced basis): 93 s on 16 vCPUs (AMD EPYC).", "Together these used 79 vCPU-minutes."]}}